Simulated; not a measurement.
{"formula": "CdSe", "space_group": "P6_3mc", "property": "orbital make-up of the electronic states", "method": {"name": "r²SCAN+rVV10, with Löwdin's projections of the states", "program": "our DFT code", "known_error": "In our tests on 61 crystals, our DFT code and VASP agreed within 0.05 eV on a centre and 1 point on a share nine times in ten, but another choice of orbitals often changes a share by 10 to 60% of itself, and typically moves a centre by 0.1 eV, or by 0.3 for an early metal's d and 0.7 for a metal's p."}, "notes": ["Our DFT code projects the states on free atoms' orbitals, made orthogonal by Löwdin's method, and our own script averages over energy, so counts and shares are approximate.", "A shell's centre is the mean energy of the middle 80% of its filled states, over all its element's atoms, and its marks are the means around their 10% and 90% points. Its count includes its share of the bonds, so a formally empty shell has one too.", "In our tests against measurement (in arXiv:1505.05245 and arXiv:2007.11150), r²SCAN put the d states of Zn and Cd 1.6 to 3.2 eV too high.", "Energies are from the valence-band top, and states are counted down to −17 eV. A shell may have gaps between its marks, so its centre is a mean and needn't be a level. Weight in a distant band can pull a mark far out, and the centre too.", "The shares of the highest filled and the lowest empty state are means over any states that are degenerate with them. Those within 0.3 eV can differ, since a flatter band nearby can outweigh that state.", "These states are calculated without spin–orbit coupling, which would split Se 4p."], "caution": "Some of these results are doubtful; see the notes after them.", "structure": {"cell": {"a": 4.317, "c": 7.041}, "sites": [["Cd", "2b", "1/3", "2/3", 0], ["Se", "2b", "1/3", "2/3", 0.3759]], "relaxed_in": "r²SCAN+rVV10", "starting_structure": "a measured one from the Crystallography Open Database"}, "values": {"filled_shells": {"Cd 4d": {"electrons_per_atom": 10.0, "centre_eV": -7.85, "lower_mark_eV": -8.1, "upper_mark_eV": -7.5}, "Se 4p": {"electrons_per_atom": 5.2, "centre_eV": -1.99, "lower_mark_eV": -4.6, "upper_mark_eV": -0.7}}, "shares_within_0.3_eV_of_the_valence_band_top_percent": {"Se 4p": 92, "Cd 4d": 6, "the rest": 2}, "shares_within_0.3_eV_of_the_conduction_band_bottom_percent": {"Se 4p": 9, "the rest": 90}, "shares_of_the_highest_filled_state_percent": {"Se 4p": 93, "Cd 4d": 6, "the rest": 1}, "shares_of_the_lowest_empty_state_percent": {"the rest": 100}}, "ground_state": {"method": "r²SCAN+rVV10", "program": "our DFT code", "energy_above_hull_meV_per_atom": 0, "magnetic_order": "none"}, "notes_on_the_results": {"notes": ["At the conduction-band bottom the band is so light that few k-points lie near it, so the shares within 0.3 eV of it may be off by 10 points.", "The rest of the states lies in shells that aren't named, such as most elements' outer s, or in no orbital, as between the atoms. At the conduction-band bottom it is so large that the named shells are a poor description. Most metals' empty p shells aren't projected on, so their neighbours' counts and shares take in part of that weight.", "The remaining notes are on the crystal's structure and ground state.", "At its size, the gap in r²SCAN+rVV10 is typically 20 to 40% too narrow, by our tests, and can be under half the real one."]}, "run_times": {"this_property": ["Our DFT code, r²SCAN+rVV10 single point with density of states (4 atoms, 196 k-points, 1,800-point k-mesh for the density of states): 52 s on 4 vCPUs (Intel Xeon)."]}}